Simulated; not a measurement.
{"formula": "Pt3Te4", "space_group": "R-3m", "property": "vacancy", "of": {"defect": "Pt vacancy", "site": ["Pt", "6c", 0, 0, 0.1464], "charge": 0}, "method": {"name": "r²SCAN+rVV10 supercell, relaxed in a fixed cell", "program": "dft", "known_error": "In 25 pure metals the vacancy's energy was 0.3 eV from the measured one on average and up to 1.1 eV off; no alloy or metallic compound was checked, and of magnetic compounds only two oxides, whose O vacancies were 0.3 and 0.9 eV too high."}, "notes": ["It is in a supercell of 49 atoms that repeats every 10.6 Å.", "In the compound the chemical potential of Pt is at most its element's, and wherever it is lower, the vacancy costs less by as much.", "An element's sites are numbered in the order in which the structure lists them.", "The values leave out spin–orbit coupling."], "structure": {"cell": {"a": 3.996, "c": 35.965}, "sites": [["Pt", "3a", 0, 0, 0], ["Pt", "6c", 0, 0, 0.1464], ["Te", "6c", 0, 0, 0.2949], ["Te", "6c", 0, 0, 0.4459]], "relaxed_in": "r²SCAN+rVV10", "starting_structure": "a measured one from the Crystallography Open Database"}, "values": {"formation_energy_with_its_atom_put_in_its_element_eV": 2.17, "the_same_with_no_atom_moved_eV": 2.41, "element_as": "fcc Pt (space group Fm-3m)", "change_of_net_moment_muB": 0.0}, "ground_state": {"method": "r²SCAN+rVV10", "program": "dft", "energy_above_hull_meV_per_atom": 0, "magnetic_order": "none"}, "notes_on_the_results": {"notes": ["Of the sites that DFT relaxed, the cheapest is Pt2.", "Relaxing moves the nearest atoms: 3 Te by 0.01 to 0.44 Å inwards; 3 Pt by 0.08 Å inwards on average. The distances that shorten by 0.4 Å or more, to under 3.6 Å, are 3 Pt–Te from 3.53 to 3.07 Å and 1 Te–Te from 4.00 to 3.54 Å.", "A learned potential (PET-OMat) gave DFT its first guesses. It also pushed the atoms around this vacancy to look for other minima, and the lowest that it reached in that way led DFT to a higher form. From the undistorted crystal, DFT reached the same energy. Also relaxed: Pt2 from a pushed guess, 0.22 eV higher (its largest move is Pt's 1.35 Å and its shortest new contact is Pt–Te at 2.66 Å); Pt1, 0.62 eV higher (its largest move is Te's 0.09 Å)."]}, "run_times": {"this_property": ["The learned potential PET-OMat, relaxations of a supercell with a vacancy (48 atoms, 2 defect positions): 29 s on 16 vCPUs (AMD EPYC).", "r²SCAN+rVV10 relaxation in a fixed cell, 5 runs (18 k-points): from 52 s (48 atoms, 5 steps) to 3.2 min (48 atoms, 11 steps) on 16 vCPUs (AMD EPYC), summing to 9.3 min.", "r²SCAN+rVV10 single point, 12 runs: from 28 s (7 atoms, 1,008 k-points) to 4.3 min (48 atoms, 144 k-points) on 16 vCPUs (AMD EPYC), summing to 19 min.", "r²SCAN+rVV10 single point (7 atoms, 126 k-points): 17 s on 4 vCPUs (AMD EPYC).", "Together these used 7.6 vCPU-hours.", "Its runs, timed or not, include those on the perfect crystal, but not any shared ones behind its element's energy."]}}